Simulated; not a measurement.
{"formula": "Lu3NbO7", "space_group": "P-1", "property": "relaxed structure and formation energy", "method": {"name": "r²SCAN", "program": "dft", "known_error": "On oxides and halides in our tests, it missed measured formation enthalpies by 0.07 eV per atom and volumes by 1% on average. Its competing phases and elements may have used any of our builds. Put on one zero, their energies agreed within 0.13 meV per atom in nine of ten, but about one magnetic run in fifty ended in another state."}, "notes": ["The hull is built from a list of measured and predicted phases of these elements, in the same method. Most of those were relaxed by a learned potential and then loosely by DFT, which in a few left the potential's cell as it was.", "In our tests the cohesive energies of 22 transition metals missed by 0.4 eV per atom on average, and a compound carries its elements' errors in proportion.", "A label such as Lu1 counts that element's sites, in the structure's order.", "The formation energy is relative to hcp Lu (ferromagnetic in r²SCAN, unlike the real metal; the moments lower that metal by about 25 meV per Lu atom), bcc Nb and O₂ molecules.", "In a wide-gap oxide of Ti, V, Nb, Ta, Mo or W, the gap in r²SCAN is typically 0 to 15% below the measured edge of absorption, by our tests."], "caution": "Some of these results are doubtful; see the notes after them.", "structure": {"cell": {"a": 6.228, "b": 6.35, "c": 7.438, "alpha": 73.33, "beta": 89.55, "gamma": 82.2}, "sites": [["Lu", "2i", 0.2651, 0.4609, 0.3851], ["Lu", "2i", 0.2675, 0.4527, 0.8953], ["Lu", "2i", 0.4539, 0.993, 0.749], ["Nb", "1a", 0, 0, 0], ["Nb", "1b", 0, 0, 0.5], ["O", "2i", 0.0729, 0.6614, 0.1104], ["O", "2i", 0.0789, 0.6765, 0.5447], ["O", "2i", 0.0963, 0.9482, 0.7641], ["O", "2i", 0.2937, 0.0687, 0.0204], ["O", "2i", 0.2948, 0.0742, 0.4467], ["O", "2i", 0.4441, 0.3463, 0.6661], ["O", "2i", 0.4632, 0.36, 0.1592]], "relaxed_in": "r²SCAN", "before_relaxation": {"source": "a guess, made by putting other elements into another crystal's structure, and relaxing or resizing it with learned potentials", "space_group": "P-1", "cell": {"a": 6.223, "b": 6.337, "c": 7.432, "alpha": 73.16, "beta": 89.66, "gamma": 82.29}, "sites": [["Lu", "2i", 0.2643, 0.4622, 0.3846], ["Lu", "2i", 0.2672, 0.4546, 0.893], ["Lu", "2i", 0.4556, 0.9923, 0.7491], ["Nb", "1a", 0, 0, 0], ["Nb", "1b", 0, 0, 0.5], ["O", "2i", 0.0731, 0.6618, 0.1111], ["O", "2i", 0.0797, 0.6756, 0.5461], ["O", "2i", 0.0966, 0.9465, 0.7645], ["O", "2i", 0.2935, 0.0683, 0.0206], ["O", "2i", 0.2946, 0.0726, 0.447], ["O", "2i", 0.4436, 0.3454, 0.6661], ["O", "2i", 0.4623, 0.3603, 0.1596]]}}, "values": {"formation_energy_eV_per_atom": -3.596, "energy_above_hull_meV_per_atom": 27, "cohesive_energy_eV_per_atom": 7.17, "band_gap_eV": 3.07, "gap_is_direct": false, "least_direct_gap_eV": 3.09, "density_g_per_cm3": 8.69, "volume_Å3_per_atom": 12.68, "magnetic_order": "none", "dimensions_of_bonding": 3, "is_polar": false, "nearest_neighbours_Å": {"Nb–O": 1.95, "Lu–O": 2.14}, "neighbours": {"Lu1": "7 O at 2.26 to 2.42 Å", "Lu2": "8 O at 2.16 to 3.05 Å", "Lu3": "7 O at 2.14 to 2.39 Å", "Nb1 and Nb2": "6 O at 1.95 to 2.06 Å [NbO₆ octahedron, angles 83 to 97°]", "O1, O4 and O5": "1 Nb at 1.95 to 2.06 Å and 3 Lu at 2.21 to 2.56 Å", "O2": "1 Nb at 1.98 Å and 3 Lu (1 at 2.26, 1 at 2.42 and 1 at 2.77 Å)", "O3": "2 Nb at 1.95 and 1.98 Å (142° apart) and 2 Lu at 2.28 and 3.05 Å", "O6": "4 Lu at 2.14 to 2.29 Å", "O7": "4 Lu at 2.14 to 2.26 Å"}, "shortest_distances_of_other_pairs_Å": {"Lu–Nb": 3.38, "Lu–Lu": 3.45, "Nb–Nb": 3.72}, "lowest_mixture_of_other_formulas": [{"formula": "LuNbO4", "space_group": "C2/c", "share_of_atoms": 0.545, "formation_energy_eV_per_atom": -3.426, "structure_is_from": "the Materials Project"}, {"formula": "Lu2O3", "space_group": "Ia-3", "share_of_atoms": 0.455, "formation_energy_eV_per_atom": -3.86, "structure_is_from": "the Materials Project"}], "energy_above_that_mixture_meV_per_atom": 27}, "measured": ["Measured on Lu3NbO7 (alloy, Fm-3m): band gap 3.8 eV (absorption edge in optical transmission)."], "notes_on_the_results": {"notes": ["A learned potential took the relaxation's first steps, and DFT finished it. Its relaxation looked for no distortion of lower symmetry, except any that an order of spins or orbitals brings. A separate calculation of its harmonic phonons, in the same method, gave an imaginary mode. That may mean that the crystal would distort at 0 K. These values are for the structure as given.", "Through its 7 O, Lu1 shares edges with 8 Lu and 1 Nb, and corners with 1 Lu and 2 Nb. Through its 8 O, Lu2 shares edges with 9 Lu and 3 Nb. Through its 7 O, Lu3 shares edges with 7 Lu and 2 Nb, and corners with 1 Lu and 2 Nb. Through its 6 O, each Nb shares edges with 6 Lu, and corners with 4 Lu and 2 Nb (Nb–O–Nb 142°).", "Another structure of this formula, one built by analogy in space group C222_1, lies 4 meV per atom above the crystal, which counts as a tie, and has nearly the same volume.", "The relaxed crystal is itself among the listed phases, one built by analogy with a form of Gd₃NbO₇.", "No moments survive from a start with parallel spins.", "The band gap is indirect, from Γ to the zone-boundary point k = (0.5, 0, 0). The least direct gap lies at Γ. Here k is in the reciprocal axes of the conventional cell."]}, "run_times": {"relaxation_and_ground_state": ["The learned potential PET-MAD, first guess at the structure, which DFT may not use (22 atoms): 19 s on 4 vCPUs (AMD EPYC).", "r²SCAN single point, 2 runs (22 atoms): 13 s (36 k-points, spin-polarised) and 29 s (144 k-points) on 16 vCPUs (AMD EPYC).", "r²SCAN relaxation (22 atoms, 36 k-points, 6 steps): 12 s on 16 vCPUs (AMD EPYC).", "r²SCAN single point with band energies, 2 runs (22 atoms, 36 k-points): 21 s (bands at 29 k-points) and 24 s (bands at 150 k-points) on 16 vCPUs (AMD EPYC).", "Together these used 28 vCPU-minutes."]}}